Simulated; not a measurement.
{"formula": "YMnC2", "space_group": "P6_3/mmc", "property": "electric field gradients and quadrupole couplings", "method": {"name": "r²SCAN", "program": "dft", "known_error": "In our tests on 74 crystals, none a known magnet or with a U, 83 quadrupole couplings lay typically 10% from the measured ones, but small ones can be far off, and in four salts with nearly degenerate d orbitals Fe's Mössbauer splittings were mostly 1.6 to 3 times too large."}, "notes": ["The gradients are for atoms at rest. Vzz is the tensor's principal value of largest size. A coupling is the size of eQVzz/h, for the isotope's tabulated quadrupole moment Q (Stone, IAEA, INDC(NDS)-0833, 2021).", "The remaining notes are on the crystal's structure and ground state.", "r²SCAN can give a metal moments that are too large, or that the real one lacks, and can choose the wrong order."], "caution": "Some of these results are doubtful; see the notes after them.", "structure": {"cell": {"a": 3.492, "c": 9.368}, "sites": [["Y", "2a", 0, 0, 0], ["Mn", "2c", "1/3", "2/3", 0.25], ["C", "4f", "1/3", "2/3", 0.6722]], "relaxed_in": "r²SCAN", "starting_structure": "a guess, made by putting other elements into a known structure and scaling its cell"}, "values": {"sites": {"Y": {"Vzz_1e21_V_per_m2": -1.11, "asymmetry": 0.0}, "Mn": {"Vzz_1e21_V_per_m2": -1.45, "asymmetry": 0.0, "Vzz_axis": "along c", "isotope": "55Mn", "quadrupole_coupling_size_MHz": 11.6, "highest_NQR_line_MHz": 3.47}, "C": {"Vzz_1e21_V_per_m2": -1.34, "asymmetry": 0.0}}}, "ground_state": {"method": "r²SCAN", "program": "dft", "energy_above_hull_meV_per_atom": 38, "magnetic_order": "antiferromagnetic"}, "notes_on_the_results": {"notes": ["By Löwdin's projections, Mn's d orbitals hold 5.59 electrons, and dxy + dx²−y² − (dxz + dyz)/2 − dz² is −0.14, with z along the axis of Vzz. These counts move charge from anions to cations, so they compare only between sites with like neighbours, and to about 0.03 electron. A positive imbalance makes Vzz more positive, but uneven p orbitals, which aren't counted, often outweigh it.", "At Y and C, a coarser mesh of k-points may change the gradient by up to a quarter, or by 0.04 × 10²¹ V/m² where it is small.", "The gradients are those of the magnetic state, whose order, uneven filling of the orbitals or slight distortion can give a site a gradient or an asymmetry that the structure's symmetry forbids. Where it makes a site's atoms differ, the largest is given. Vzz runs from −1.11 to −0.91 at Y and from −1.34 to −1.28 at C. An NQR line leaves out the hyperfine field of that order, which would split it.", "The remaining notes are on the crystal's structure and ground state.", "The crystal lies 38 meV per atom above another structure of this formula, one built by analogy with a form of YNiC₂, in space group Amm2."]}, "run_times": {"this_property": ["r²SCAN single point with electric field gradients, 2 runs (16 atoms, spin-polarised): 22 s (450 k-points) and 54 s (972 k-points) on 16 vCPUs (Intel Xeon).", "r²SCAN single point (16 atoms, 588 k-points, spin-polarised): 24 s on 16 vCPUs (Intel Xeon).", "Together these used 27 vCPU-minutes."]}}